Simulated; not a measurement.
{"title": "A matched pair for the selective deposition of Al₂O₃: AlCl₃, with aniline as the inhibitor, on W(110) and on Si₃N₄", "precursor": "AlCl₃ [aluminium trichloride]", "inhibitor": "aniline", "co-reactant": "H₂O [water]", "series": ["Selective deposition: each precursor, after aniline, on two surfaces. The first is bare W(110), and the second is amorphous Si₃N₄ with 4.3 NH₂ and 4.3 NH per nm²"], "method": "Plane-wave PAW DFT, on periodic slabs. Learned potentials quenched any glass and proposed the poses and paths, and r²SCAN+rVV10 refined the lowest, so it gives the structures, bond lengths and charges. The other functionals' energies are single points on those structures, with hybrids only where the slab has a gap. A lower pose or path may exist, and only a few sorts of first reaction were searched. On a layer those were up to three sorts at what is left of the surface, and one attack on the inhibitor.", "known_errors": "Such calculations failed our test of whether they predict a measured selectivity. A kinetic rule, which we fixed beforehand, turned their energies into a call of growth on one surface, on the other, or with no selectivity. It was right for 22 of 50 published cases (44%), where always saying “no selectivity” is right for 25. Of the 25 selective cases it got 6 and had 3 backwards, and it called 9 of the other 25 selective. Where all the functionals agreed it was right for 19 of 38. On 24 further cases it got 11, as does that same guess. This tests the slabs, the energies and that rule together, and says nothing of any one energy's accuracy. The simpler comparisons of rates that are given here weren't tested themselves, and neither they nor the methods' agreement should be read as a forecast of whether or where a film grows. Each surface is one small, ideal patch, which is taken to stay as it is. A rate is that of the most reactive site that was found, however scarce, so a face with few such sites can seem as reactive as one with many. Steps, grain boundaries, dirt, later reactions, the precursor's decomposition in the gas and the growth of nuclei are left out, so a ratio of first steps' rates isn't a film's selectivity. This method's transition states missed our check against measurements: r²SCAN+rVV10 put 18 of 19, mostly of small molecules on silicon and metals, lower against the gas than experiments do, and was off by 0.38 eV on average (76% of their mean size, or 3.7 decades in a rate at 250 °C), and rev-vdW-DF2 by 0.30 eV (59%). A second check judged r²SCAN+rVV10's mean errors by pass marks that we fixed beforehand. Its measurements are mostly of small molecules, and its desorptions mostly of weakly bound ones, near 200 K. The 55 free-energy barriers to desorption from metals were 22% off, mostly too high, which passes, but is no better than guessing one value for all (rev-vdW-DF2 was 30% off, mostly too low, and misses). Without Au and Ag r²SCAN+rVV10's error is 32%, which would miss. The 31 on bare oxides and graphite were 18% off, which passes (rev-vdW-DF2 was 29% off, and misses). The 20 prefactors of desorption were 1.5 decades off, mostly too high, which only just passes, but is no better than guessing one value for all. The 16 free-energy barriers to a first reaction on metals were 26% off, mostly too low, which misses (rev-vdW-DF2 was 26% off, mostly too low, and misses). The 14 free-energy barriers to a layer's decomposition on metals were 51% off, mostly too high, which misses, and is no better than guessing one value for all (rev-vdW-DF2 was 50% off, and misses). The worst was four times too high, in a perfect layer that left its fragments no free site, and 3 more layers gave no value. The 10 chances that a precursor reacts at a collision were 4.2 decades off, too high in 8, which misses, and is no better than guessing one value for all (rev-vdW-DF2 was 4.0 decades off, too high in 8, and misses). About half of those references are our estimates from the dose that saturates a face, whereas the calculation is for its best site. The 12 chances that H₂ or CH₄ reacts at a collision with a metal were 1.6 decades off, too high in 12, which passes (rev-vdW-DF2 was 1.0 decades off, too high in 10, and passes). The 43 full layers' densities were 27% off, which misses. On metals the outcome was right for 42 of 43 molecules that react on heating, and 18 of 27 that leave whole, which misses. Another 5 of its slowest cases hadn't ended. No rate was checked for a precursor of Mo, Ru or Hf, on a native oxide, or for any precursor on a layer. The Si₃N₄ slab isn't in its lowest form. The values here count from the slab as it was prepared, unless they say otherwise.", "definitions": "Energies are electronic ones, in eV, with no zero-point term. A binding energy, a top and a reaction energy count from the surface and the molecule apart, and are negative where they lie lower. A reaction's top is its highest saddle, or what stands in for one, and its products may lie higher still. Its barrier is that top above the whole molecule's bound state, as it's given. No barrier was searched between that state and the gas or a path's start, so the desorption barrier is taken as the binding's size. A reaction's values are those of the site where its path was followed, and its product may lie lower at another. A table of the fastest reaction's rates takes each method's own fastest at each temperature. But on a layer each reaction's way in from the gas was followed too, and gives the top where it's the harder step. A layer's loss counts from the intact layer, with any co-reactant apart. It's that of one of the better-held molecules, so a weaker one may go sooner, and the last ones later. A method that has no value for it is given r²SCAN+rVV10's in the fates. Those and the uptakes are a freshly dosed layer's, before any co-reactant. A star marks what is bound to the surface, and ·H a molecule or ligand that has taken up a hydrogen.", "rates": {"about": "Rates are by transition-state theory, from each named method's energies on r²SCAN+rVV10's structures, with a value for each temperature. The spread is the range of the methods' logarithms. rev-vdW-DF2 and optB88-vdW are close kin, so their agreement shows little. Gases are ideal, with their translation, rigid rotation, symmetry number and spin. Calculated vibrations are r²SCAN+rVV10's harmonic ones, of the whole molecule and of the surface's light atoms that it engages. A small imaginary one counts as real, and any under 50 cm⁻¹ is raised to that. Vibrations from the clean face are r²SCAN+rVV10's harmonic ones for the same sort of state without the inhibitor, so they leave out any entropy that crowding takes. Estimated vibrations come from a rule of ours, which turns a gas's rigid motions into soft vibrations and is fitted to calculated ones, so their prefactors are only typical ones. On 919 calculated states, most of them outside that fit, it misses the free energy's thermal part by 12% on average (about 13-fold in a rate at 280 °C), and by far more with bulky ligands, so it's shifted to match a like calculated state where there is one. Every site is taken to cover 0.2 nm², to match the calculated one, to ignore its neighbours and to trap each molecule that strikes it while it's empty. Desorption follows from that by detailed balance. “At once” marks a constant over kT/h, about 10¹³ s⁻¹, where this theory fails and no spread is given. A reaction's rate is how fast an unreacted site is converted for good, if that were its only reaction. A product can fall back until its by-product leaves, or until a further step uses it up, which is assumed to take a second. Only the time that a site spends unreacted is counted, so a rate can exceed that step's. A reaction with no barrier, whose product lies below the bound molecule, is taken straight from the gas, with no wait as that molecule, so its rate is an upper limit. A layer's group that leaves as a molecule counts as lost only once it's in the gas. An H atom that splits off an arriving molecule on a metal is assumed not to return. The rate includes the wait for a molecule, so it can't exceed the collisions, and methods that all reach that limit may still differ on the barrier. Tunnelling, other conformers and a weakly bound molecule's free gliding are left out, so the spread isn't the whole error. These are single steps on an ideal face, and not rates of growth.", "celsius": [150, 250, 350], "pressures_Pa": {"precursor": 10, "inhibitor": 100, "co-reactant": 100}}, "surfaces": {"W(110)": {"is": "bare W(110)", "work_function_eV": {"r²SCAN+rVV10": 4.99}}, "Si₃N₄": {"is": "amorphous Si₃N₄ with 4.3 NH₂ and 4.3 NH per nm²", "note": "This is one patch of 1.2 nm² of one glass, whose sites differ from each other and from other patches'. Its top has tetrahedra that share an edge, which may be unusually reactive.", "slab's_band_edges_from_the_vacuum_eV": {"r²SCAN+rVV10": {"highest_filled": -4.53, "lowest_empty": -0.76}, "HSE06-D3(BJ)": {"highest_filled": -5.15, "lowest_empty": -0.75}}}}, "precursor_on_the_clean_surfaces": {"W(110)": {"cell": "1.13 nm², 64 atoms before the gas, 3×3 k-points and 510 eV", "whole_molecule": {"held_by": "3 bonds between its Al and the face's W and 2 bonds between its Cl and the face's W", "shortest_distances_Å": {"its Al to the face's W": 2.7, "its Cl to the face's W": 2.57}, "its_most_stretched_bond": "Al–Cl, by 10%", "bader_charge_of_the_bound_molecule_e": -0.32, "binding_energy_eV": {"r²SCAN+rVV10": -2.72, "rev-vdW-DF2": -2.43, "optB88-vdW": -2.4, "spread": "0.32 eV (12%)"}, "vibrations": "calculated", "desorption": {"log10_prefactor_per_second_at_250_C": 16.5, "log10_rate_constant_per_second": {"r²SCAN+rVV10": [-14.6, -8.7, -4.7], "rev-vdW-DF2": [-11.2, -5.9, -2.3], "optB88-vdW": [-10.8, -5.6, -2.1], "spread": [3.8, 3.1, 2.6]}}}, "fastest_reaction_by_r²SCAN+rVV10_at_250_C": {"equation": "AlCl₃ → AlCl₂* + Cl*", "doubts": ["Some of these results are doubtful; see the notes after them."], "sort": "scission of its Al–Cl bond", "bader_charge_of_the_gas's_atoms_at_its_end_e": -0.61, "reaction_energy_eV": {"r²SCAN+rVV10": -3.17, "rev-vdW-DF2": -2.81, "optB88-vdW": -2.68, "spread": "0.49 eV (15%)"}, "vibrations": "calculated", "notes_on_the_results": {"doubts": ["No barrier was found on the path to its product, so its rate is an upper limit.", "Its reaction energy is that of a lower form of the product, to which no way was calculated."]}}, "log10_rate_of_the_fastest_reaction_per_site_per_second": {"r²SCAN+rVV10": [4.3, 4.3, 4.3], "rev-vdW-DF2": [4.3, 4.3, 4.3], "optB88-vdW": [4.3, 4.3, 4.3], "spread": [0.0, 0.0, 0.0]}}, "Si₃N₄": {"cell": "1.16 nm², 105 atoms before the gas, 1×1 k-points and 510 eV", "whole_molecule": {"held_by": "1 bond between its Al and the face's N and 2 hydrogen bonds between its Cl and the face's H", "shortest_distances_Å": {"its Al to the face's N": 1.91, "its Cl to the face's H": 2.43}, "its_most_stretched_bond": "Al–Cl, by 4%", "bader_charge_of_the_bound_molecule_e": -0.03, "binding_energy_eV": {"r²SCAN+rVV10": -2.53, "rev-vdW-DF2": -2.34, "optB88-vdW": -2.5, "HSE06-D3(BJ)": -2.74, "ωB97M-V": -2.56, "spread": "0.40 eV (16%)"}, "vibrations": "calculated", "desorption": {"log10_prefactor_per_second_at_250_C": 17.0, "log10_rate_constant_per_second": {"r²SCAN+rVV10": [-11.7, -6.2, -2.5], "rev-vdW-DF2": [-9.4, -4.4, -0.9], "optB88-vdW": [-11.3, -5.9, -2.2], "HSE06-D3(BJ)": [-14.2, -8.2, -4.2], "ωB97M-V": [-12.1, -6.5, -2.7], "spread": [4.8, 3.8, 3.3]}}}, "fastest_reaction_by_r²SCAN+rVV10_at_250_C": {"equation": "N–H* + AlCl₃ → N–AlCl₂* + HCl", "sort": "exchange of its Cl with the face's N–H", "lengths_at_its_top_Å": {"N–H, parting": 3.33, "Al–Cl, parting": 3.19, "Al–N, forming": 1.76}, "barrier_eV": {"r²SCAN+rVV10": 1.1, "rev-vdW-DF2": 1.0, "optB88-vdW": 1.03, "HSE06-D3(BJ)": 1.12, "ωB97M-V": 1.11, "spread": "0.12 eV (11%)"}, "top_eV": {"r²SCAN+rVV10": -1.43, "rev-vdW-DF2": -1.34, "optB88-vdW": -1.46, "HSE06-D3(BJ)": -1.62, "ωB97M-V": -1.45, "spread": "0.28 eV (20%)"}, "reaction_energy_with_the_by_product_in_the_gas_eV": {"r²SCAN+rVV10": -0.98, "rev-vdW-DF2": -0.93, "optB88-vdW": -0.98, "HSE06-D3(BJ)": -1.18, "ωB97M-V": -1.04, "spread": "0.25 eV (26%)"}, "desorption_barrier_of_the_by_product_eV": {"r²SCAN+rVV10": 0.95, "rev-vdW-DF2": 0.91, "optB88-vdW": 0.94, "HSE06-D3(BJ)": 0.99, "ωB97M-V": 0.81, "spread": "0.18 eV (19%)"}, "vibrations": "calculated", "log10_prefactor_per_second_at_250_C": 12.4, "notes_on_the_results": {"doubts": ["At its path's end the HCl has given its proton to another atom, so its desorption energy includes its forming again."]}}, "log10_rate_of_the_fastest_reaction_per_site_per_second": {"r²SCAN+rVV10": [-1.7, 1.3, 3.2], "rev-vdW-DF2": [-0.1, 2.5, 3.9], "optB88-vdW": [-1.2, 1.8, 3.6], "HSE06-D3(BJ)": [-1.7, 1.2, 3.1], "ωB97M-V": [-1.4, 1.4, 3.2], "spread": [1.6, 1.3, 0.8]}}}, "inhibitor_on_the_clean_surfaces": {"W(110)": {"cell": "1.13 nm², 64 atoms before the gas, 3×3 k-points and 510 eV", "whole_molecule": {"held_by": "10 bonds between its C and the face's W and 1 bond between its N and the face's W", "shortest_distances_Å": {"its C to the face's W": 2.19, "its N to the face's W": 2.28}, "its_most_stretched_bond": "C–C, by 6%", "bader_charge_of_the_bound_molecule_e": -1.12, "binding_energy_eV": {"r²SCAN+rVV10": -3.68, "rev-vdW-DF2": -3.2, "optB88-vdW": -2.91, "spread": "0.77 eV (21%)"}, "vibrations": "calculated", "desorption": {"log10_prefactor_per_second_at_250_C": 19.5, "log10_rate_constant_per_second": {"r²SCAN+rVV10": [-24.6, -16.1, -10.4], "rev-vdW-DF2": [-18.8, -11.5, -6.5], "optB88-vdW": [-15.3, -8.7, -4.2], "spread": [9.3, 7.4, 6.2]}}}, "fastest_reaction_by_r²SCAN+rVV10_at_250_C": {"equation": "aniline → NHPh* + H*, by N–H scission", "doubts": ["Some of these results are doubtful; see the notes after them."], "sort": "scission of its N–H bond", "lengths_at_its_top_Å": {"N–H, parting": 1.38}, "bader_charge_of_the_gas's_atoms_at_its_end_e": -1.82, "barrier_eV": {"r²SCAN+rVV10": 0.92, "rev-vdW-DF2": 0.89, "optB88-vdW": 0.91, "spread": "0.03 eV (3%)"}, "top_eV": {"r²SCAN+rVV10": -2.77, "rev-vdW-DF2": -2.31, "optB88-vdW": -2.0, "spread": "0.77 eV (28%)"}, "vibrations": "calculated", "log10_prefactor_per_second_at_250_C": 13.5, "notes_on_the_results": {"doubts": ["By r²SCAN+rVV10 at 250 °C its H could return within a second, so its rate holds only if that H is carried off.", "Its reaction energy is that of a lower form of the product, to which no way was calculated."]}}, "log10_rate_of_the_fastest_reaction_per_site_per_second": {"r²SCAN+rVV10": [4.4, 5.3, 5.3], "rev-vdW-DF2": [4.8, 5.3, 5.3], "optB88-vdW": [4.5, 5.3, 5.3], "spread": [0.4, 0.0, 0.0]}, "other_reactions": [{"equation": "aniline → C₆H₆N* + H*, by C–H scission", "r²SCAN+rVV10": {"top_eV": -2.75}}]}, "Si₃N₄": {"cell": "1.16 nm², 105 atoms before the gas, 1×1 k-points and 510 eV", "whole_molecule": {"held_by": "1 hydrogen bond between its H and the face's N", "shortest_distances_Å": {"its H to the face's N": 2.11}, "bader_charge_of_the_bound_molecule_e": -0.02, "binding_energy_eV": {"r²SCAN+rVV10": -0.89, "rev-vdW-DF2": -0.82, "optB88-vdW": -0.97, "HSE06-D3(BJ)": -0.98, "ωB97M-V": -0.91, "spread": "0.16 eV (18%)"}, "vibrations": "calculated", "desorption": {"log10_prefactor_per_second_at_250_C": 17.1, "log10_rate_constant_per_second": {"r²SCAN+rVV10": [7.8, 9.6, 10.8], "rev-vdW-DF2": [8.7, 10.3, 11.4], "optB88-vdW": [6.8, 8.8, 10.1], "HSE06-D3(BJ)": [6.8, 8.8, 10.1], "ωB97M-V": [7.6, 9.4, 10.7], "spread": [1.9, 1.5, 1.3]}}}, "fastest_reaction_by_r²SCAN+rVV10_at_250_C": {"equation": "aniline → NHPh* + H*, by N–H scission, opening one of the face's Si–N bonds", "sort": "scission of its N–H bond", "lengths_at_its_top_Å": {"N–H, parting": 1.36, "N–Si, parting": 1.89, "H–N, forming": 1.26, "N–Si, forming": 2.05}, "bader_charge_of_the_gas's_atoms_at_its_end_e": -0.46, "barrier_eV": {"r²SCAN+rVV10": 1.58, "rev-vdW-DF2": 1.53, "optB88-vdW": 1.59, "HSE06-D3(BJ)": 1.59, "ωB97M-V": 1.71, "spread": "0.18 eV (11%)"}, "top_eV": {"r²SCAN+rVV10": 0.69, "rev-vdW-DF2": 0.71, "optB88-vdW": 0.62, "HSE06-D3(BJ)": 0.61, "ωB97M-V": 0.8, "spread": "0.19 eV (28%)"}, "vibrations": "calculated", "log10_prefactor_per_second_at_250_C": 11.9}, "log10_rate_of_the_fastest_reaction_per_site_per_second": {"r²SCAN+rVV10": [-8.0, -6.9, -7.6], "rev-vdW-DF2": [-8.3, -7.6, -8.0], "optB88-vdW": [-7.1, -6.1, -6.9], "HSE06-D3(BJ)": [-7.1, -6.0, -6.8], "ωB97M-V": [-9.3, -7.6, -7.5], "spread": [2.2, 1.6, 1.2]}, "other_reactions": [{"equation": "NH₂* + aniline → NHPh* + NH₃", "r²SCAN+rVV10": {"top_eV": 0.96, "reaction_energy_with_the_by_product_in_the_gas_eV": -0.27}}]}}, "inhibitor_layers": {"W(110)": {"form": "a layer of C₆H₆N from aniline, held by N–W and C–W bonds (aniline → C₆H₆N* + ½ H₂)", "molecules_in_the_cell": 4, "molecules_per_nm2": 2.7, "height_Å": 3.5, "bonds_to_the_face": {"N–W": {"for_each_molecule": 2.0, "mean_Å": 2.21}, "C–W": {"for_each_molecule": 6.0, "mean_Å": 2.4}}, "share_of_the_face_hidden_from_above": 0.9, "widest_opening_from_above_Å": 1.9, "widest_opening_with_one_missing_Å": 4.2, "energy_of_adding_the_first_eV": {"r²SCAN+rVV10": -3.16, "rev-vdW-DF2": -2.84, "optB88-vdW": -2.62, "spread": "0.54 eV (17%)"}, "loss_by_H₂O": {"equation": "C₆H₆N* + H₂O → aniline + OH*", "doubts": ["Some of these results are doubtful; see the notes after them."], "note": "In r²SCAN+rVV10 its top is crossed far faster than this, and the rate is set by the escape of what leaves.", "vibrations": "calculated", "notes_on_the_results": {"doubts": ["The layer is crowded, in that its weakest molecule gains 1.6 eV less than a lone one in r²SCAN+rVV10. Any one molecule's loss can relieve that, so a fast loss may only thin the layer."]}}}, "Si₃N₄": {"no_layer": "No layer was built, since by r²SCAN+rVV10 the whole molecule leaves within a second even at 100 °C, and no reaction that was found would leave a lasting product within an hour at 1 kPa and up to 400 °C."}}, "precursor_on_a_full_layer": {"W(110)": {"cell": "1.48 nm², with 136 atoms in the slab and its layer, 2×2 k-points and a cutoff of 510 eV", "whole_molecule": {"held_by": "bonding of its Al to an inhibitor's N", "shortest_distances_Å": {"its Al to an inhibitor's N": 1.93}, "height_of_its_Al_above_the_undisturbed_layer's_highest_heavy_atom_Å": -0.5, "bader_charge_of_the_bound_molecule_e": -0.02, "binding_energy_eV": {"r²SCAN+rVV10": -1.88, "rev-vdW-DF2": -1.59, "optB88-vdW": -1.74, "spread": "0.29 eV (15%)"}, "vibrations": "estimated", "desorption": {"log10_prefactor_per_second_at_250_C": 16.7, "log10_rate_constant_per_second": {"r²SCAN+rVV10": [-4.5, -0.4, 2.3], "rev-vdW-DF2": [-1.1, 2.3, 4.6], "optB88-vdW": [-2.8, 1.0, 3.5], "spread": [3.4, 2.7, 2.3]}}}, "fastest_reaction_by_r²SCAN+rVV10_at_250_C": {"equation": "[C₆H₆N]* + AlCl₃ → Cl* + [C₆H₆N]AlCl₂*, where the inhibitor's group is in square brackets", "doubts": ["Some of these results are doubtful; see the notes after them."], "sort": "an attack at the N that anchors the inhibitor, with a ligand going to the face's W", "lengths_at_its_top_Å": {"Al–Cl, parting": 3.39, "Al–N, forming": 2.85}, "barrier_eV": {"r²SCAN+rVV10": 1.28, "rev-vdW-DF2": 1.15, "optB88-vdW": 1.28, "spread": "0.13 eV (10%)"}, "top_eV": {"r²SCAN+rVV10": -0.59, "rev-vdW-DF2": -0.44, "optB88-vdW": -0.45, "spread": "0.15 eV (25%)"}, "reaction_energy_eV": {"r²SCAN+rVV10": -1.59, "rev-vdW-DF2": -1.28, "optB88-vdW": -1.29, "spread": "0.31 eV (19%)"}, "vibrations": "estimated", "log10_prefactor_per_second_at_250_C": 13.1, "notes_on_the_results": {"doubts": ["By r²SCAN+rVV10 at 250 °C its product mostly falls back, so its rate rests on the assumed further step, and would be higher if that is quicker."]}}, "log10_rate_of_the_fastest_reaction_per_site_per_second": {"r²SCAN+rVV10": [-3.5, -2.8, -2.4], "rev-vdW-DF2": [-3.7, -3.0, -3.0], "optB88-vdW": [-5.3, -4.3, -3.6], "spread": [1.8, 1.5, 1.2]}, "other_reactions": [{"equation": "AlCl₃ → AlCl₂* + Cl*", "doubts": ["Some of these results are doubtful; see the notes after them."], "r²SCAN+rVV10": {"top_eV": -0.95, "reaction_energy_eV": -1.29}, "notes_on_the_results": {"doubts": ["At 250 °C its product mostly falls back.", "The search moved inhibitors by up to 1.9 Å across the face, and the energies include that. No barrier to those moves was calculated, so the layer may block more than this shows."]}}]}}, "precursor_on_a_layer_with_one_molecule_missing": {"W(110)": {"cell": "1.48 nm², with 123 atoms in the slab and its layer, 2×2 k-points and a cutoff of 510 eV", "not_searched": ["No further reaction was searched, since in the learned potential the precursor reacts freely with the face itself."], "whole_molecule": {"held_by": "bonding of its Al to the face's W, bonding of its Cl to the face's W and hydrogen bonding of its Cl to an inhibitor's H", "shortest_distances_Å": {"its Cl to the face's W": 2.66, "its Al to the face's W": 2.6}, "height_of_its_Al_above_the_undisturbed_layer's_highest_heavy_atom_Å": -0.2, "bader_charge_of_the_bound_molecule_e": -0.4, "binding_energy_eV": {"r²SCAN+rVV10": -3.33, "rev-vdW-DF2": -3.07, "optB88-vdW": -3.1, "spread": "0.26 eV (8%)"}, "vibrations": "estimated", "desorption": {"log10_prefactor_per_second_at_250_C": 16.7, "log10_rate_constant_per_second": {"r²SCAN+rVV10": [-21.8, -14.4, -9.4], "rev-vdW-DF2": [-18.7, -11.9, -7.3], "optB88-vdW": [-19.0, -12.2, -7.6], "spread": [3.1, 2.5, 2.1]}}}, "fastest_reaction_by_r²SCAN+rVV10_at_250_C": {"equation": "AlCl₃ → AlCl₂* + Cl*", "doubts": ["Some of these results are doubtful; see the notes after them."], "sort": "scission of its Al–Cl bond", "lengths_at_its_top_Å": {"Al–Cl, parting": 2.8}, "barrier_eV": {"r²SCAN+rVV10": 0.11, "rev-vdW-DF2": 0.11, "optB88-vdW": 0.13, "spread": "0.02 eV (18%)"}, "top_eV": {"r²SCAN+rVV10": -3.22, "rev-vdW-DF2": -2.96, "optB88-vdW": -2.97, "spread": "0.26 eV (8%)"}, "reaction_energy_eV": {"r²SCAN+rVV10": -3.37, "rev-vdW-DF2": -3.08, "optB88-vdW": -3.03, "spread": "0.34 eV (10%)"}, "vibrations": "from the clean face and estimated", "log10_prefactor_per_second_at_250_C": 13.1, "notes_on_the_results": {"doubts": ["By r²SCAN+rVV10 at 250 °C its product mostly falls back, so its rate rests on the assumed further step, and would be higher if that is quicker, as when its parts move apart on the metal or one of them desorbs."]}}, "log10_rate_of_the_fastest_reaction_per_site_per_second": {"r²SCAN+rVV10": [0.5, 0.4, 0.3], "rev-vdW-DF2": [0.1, 0.1, 0.1], "optB88-vdW": [-0.9, -0.7, -0.6], "spread": [1.4, 1.1, 0.9]}, "other_reactions": [{"equation": "AlCl₃ → its products* (Al–Cl parted)", "doubts": ["Some of these results are doubtful; see the notes after them."], "r²SCAN+rVV10": {"reaction_energy_eV": -2.67}, "notes_on_the_results": {"doubts": ["No barrier was found.", "At 250 °C its product mostly falls back.", "That nothing hinders its way from the gas is the learned potential's finding alone."]}}]}}, "comparison": {"about": "These are calculated steps on ideal slabs, and no forecast of whether or where a film grows, even where the methods agree. A rule that we built on such steps called 22 of 50 published cases of selective deposition rightly (44%), where always saying “no selectivity” gets 25. What follows comes from the same states as the rates above. The precursor's uptake is how often an empty site gains it for at least a second. Where the bound molecule stays that long, every collision is assumed to count, less any that a calculated saddle before that state turns back. Otherwise it's the collisions times the chance of its likeliest reaction that leaves its central atom there. It has a range where a product can fall back or carry that atom off, or where the whole molecule, if it ignored its neighbours, would fill most sites but leaves within a second, as the further step that uses that state up takes a second or no time. Where r²SCAN+rVV10 has a by-product leave within that second, its calculated exit is the further step, and gives no range. By our own criterion the inhibitor stays where a lone molecule takes the layer's form within 100 s at 100 Pa, and then can't return to the gas within a second. A form that loses an H to a metal, or an acidic one to a bare metallic nitride's N or a metal's adsorbed O (whose hop to the metal is assumed), stays instead unless it's over 0.2 eV uphill in free energy, with that H adsorbed or gone as H₂ at 0.1 Pa, and always where we lack the H's energy. The layer is then taken to be complete, unless heat removes one of its molecules, or takes one over the top of a scission on a metal (other than a β hydrogen's), within a second, which may only thin it, and the precursor then has no rate. Nor has it where a form that wouldn't last crosses such a top, or loses one of two fragments other than H, sooner than it returns to the gas. Otherwise, where no form stays the surface is taken to be clean, though a few molecules may still break there, and where only another form does, whose layer wasn't calculated, the precursor has no rate. A layer is full by our own cut-off on what a further molecule gains, and a missing molecule's site is as it was before the inhibitor came. Further bonds, cross-links and reactions of a molecule's leftover ligands are left out, and only a few sorts of loss were searched. A form that has given off a by-product is assumed not to return, though on a hydroxylated oxide it might, by taking a neighbouring OH's proton.", "the_inhibitor's_fate": {"W(110)": {"note": "These leave out its decomposition, which has no calculated rate.", "r²SCAN+rVV10": ["stays unless it decomposes", "stays unless it decomposes", "stays unless it decomposes"], "rev-vdW-DF2": ["stays unless it decomposes", "stays unless it decomposes", "stays unless it decomposes"], "optB88-vdW": ["stays unless it decomposes", "stays unless it decomposes", "stays unless it decomposes"]}, "Si₃N₄": {"r²SCAN+rVV10": ["reacts too slowly to stay", "reacts too slowly to stay", "reacts too slowly to stay"], "rev-vdW-DF2": ["reacts too slowly to stay", "reacts too slowly to stay", "reacts too slowly to stay"], "optB88-vdW": ["reacts too slowly to stay", "reacts too slowly to stay", "reacts too slowly to stay"], "HSE06-D3(BJ)": ["reacts too slowly to stay", "reacts too slowly to stay", "reacts too slowly to stay"], "ωB97M-V": ["reacts too slowly to stay", "reacts too slowly to stay", "reacts too slowly to stay"]}}, "log10_of_the_precursor's_uptake_on_W(110)_over_that_on_Si₃N₄": {"without the inhibitor": {"r²SCAN+rVV10": [0.0, 0.0, 0.0], "rev-vdW-DF2": [0.0, 0.0, 0.0], "optB88-vdW": [0.0, 0.0, 0.0], "spread": [0.0, 0.0, 0.0]}}, "at_250_C": {"the inhibitor": "By r²SCAN+rVV10, on W(110) the inhibitor stays unless it decomposes, and on Si₃N₄ it reacts too slowly to stay. On W(110) no rate is given for the layer's loss by heat.", "without the inhibitor": "By r²SCAN+rVV10, on W(110) the precursor binds by 2.7 eV and stays, and is assumed to be taken up at every collision, which is an upper limit, as any barrier on its way in is left out. On Si₃N₄ the precursor binds by 2.5 eV and stays, and is assumed to be taken up at every collision, which is an upper limit, as any barrier on its way in is left out. Its calculated uptake is within tenfold on the two by all 3 methods. It's over 1 s⁻¹ on both by all 3 methods."}}, "run_times": {"about": "Measured hours of all the calculations that this pair draws on, most of which other records share. A card is a GPU.", "programs": ["dft", "dft", "PET-MAD-S 1.6.0", "simple-dftd3 1.7"], "r²SCAN+rVV10": {"core_hours": 755.45}, "rev-vdW-DF2": {"core_hours": 101.16}, "optB88-vdW": {"core_hours": 116.41}, "HSE06-D3(BJ)": {"core_hours": 3.98, "card_hours": 0.05}, "ωB97M-V": {"core_hours": 15.56, "card_hours": 0.09}, "searches, and other runs": {"core_hours": 351.27, "card_hours": 0.2}}}